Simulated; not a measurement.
{"formula": "AgSbO(SeO3)2", "space_group": "Cmcm", "property": "electronic permittivity and Born charges", "method": {"name": "HSE06 perturbation theory, with the ions held, on the structure from r²SCAN+rVV10", "program": "dft", "known_error": "In our tests of HSE06 on 19 crystals without moments, the electronic permittivity was typically 2% from the measured one, and at worst 35% too low."}, "notes": ["The indices and the reflectance, at normal incidence, hold well below the gap and above the vibrations, and the polarisability is by Clausius and Mossotti's relation. A single permittivity is a mean over directions, and the single index and the reflectance follow from the mean electronic permittivity. The principal indices are listed lowest first, and the birefringence is their spread.", "Tensors have x along a and y in the plane of a and b, and a Born tensor is that of the atom at its site's listed position, with a row for each direction of the field. An element's sites are numbered in the structure's order.", "The structure's stability wasn't tested in HSE06.", "The values leave out spin–orbit coupling.", "The remaining notes are on the crystal's structure and ground state.", "r²SCAN+rVV10 puts Cu's and Ag's filled d levels too high, so such a compound's gap is typically 0.8 to 1.5 eV too narrow, and can close."], "values": {"electronic_permittivity": 3.75, "refractive_index": 1.94, "principal_refractive_indices": [1.842, 1.958, 2.006], "birefringence": 0.165, "reflectance_below_the_gap": 0.102, "electronic_polarisability_Å3_per_formula_unit": 17.1, "electronic_permittivity_tensor": [[3.39, 0, 0], [0, 3.84, 0], [0, 0, 4.03]], "born_charges_e": [{"site": "Ag", "mean": 1.3, "tensor": [[1.36, 0, 0], [0, 1.17, 0.65], [0, 0.3, 1.37]]}, {"site": "Sb", "mean": 5.41, "tensor": [[5.14, 0, 0], [0, 5.5, -0.53], [0, -1.3, 5.59]]}, {"site": "Se", "mean": 3.35, "tensor": [[2.41, -0.19, 0], [-0.13, 3.72, 0], [0, 0, 3.92]]}, {"site": "O1", "mean": -2.08, "tensor": [[-1.46, 0, 0], [0, -1.56, 0], [0, 0, -3.22]]}, {"site": "O2", "mean": -1.54, "tensor": [[-1.16, 0.1, 0], [-0.76, -2.47, 0], [0, 0, -1.0]]}, {"site": "O3", "mean": -2.06, "tensor": [[-1.88, 0.69, -0.37], [0.99, -1.9, 0.75], [-0.89, 0.84, -2.39]]}]}, "structure": {"cell": {"a": 10.713, "b": 7.802, "c": 7.149}, "sites": [["Ag", "4a", 0, 0, 0], ["Sb", "4b", 0, 0.5, 0], ["Se", "8g", 0.2122, 0.2418, 0.25], ["O", "4c", 0, 0.5945, 0.25], ["O", "8g", 0.1516, 0.046, 0.25], ["O", "16h", 0.1305, 0.3252, 0.056]], "relaxed_in": "r²SCAN+rVV10", "starting_structure": "a guess, made by putting other elements into another crystal's structure, and relaxing or resizing it with learned potentials"}, "ground_state": {"method": "r²SCAN+rVV10", "program": "dft", "energy_above_hull_meV_per_atom": 0, "magnetic_order": "none"}, "notes_on_the_results": {"notes": ["Light that passes straight through the layers has indices of 1.958 and 2.006, which differ by 0.048."]}, "run_times": {"this_property": ["HSE06 single point (22 atoms, 16 k-points): 9 s on 16 vCPUs (AMD EPYC).", "HSE06 DFPT permittivity and Born charges with their ground state (22 atoms, 16 k-points): 5.2 min on 16 vCPUs (AMD EPYC).", "Together these used 86 vCPU-minutes."]}}